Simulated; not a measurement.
{"formula": "TlAgCrCl6", "space_group": "C2", "property": "a calculation that gave no result", "of": {"calculation": "a fit to the energies of spin orders", "settings": {"transition": "Néel"}}, "method": {"name": "a fit to the energies of spin orders, for the crystal as relaxed in r²SCAN+U+rVV10 (U = 1 eV on Cr)", "program": "The DFT code for the ground state"}, "notes": ["The remaining notes are on the crystal's structure and ground state.", "r²SCAN+U+rVV10 can choose the wrong magnetic order, or give one to a crystal that really has none."], "caution": "The crystal's structure or ground state is in some doubt; see the notes after the results.", "structure": {"cell": {"a": 6.737, "b": 10.8, "c": 6.655, "beta": 93.23}, "sites": [["Tl", "2a", 0, 0, 0], ["Ag", "2b", 0, 0.6782, 0.5], ["Cr", "2b", 0, 0.34, 0.5], ["Cl", "4c", 0.1263, 0.5038, 0.7132], ["Cl", "4c", 0.1508, 0.1997, 0.7236], ["Cl", "4c", 0.209, 0.8373, 0.6838]], "relaxed_in": "r²SCAN+U+rVV10 (U = 1 eV on Cr)", "starting_structure": "a calculated one from the Alexandria database"}, "ground_state": {"method": "r²SCAN+U+rVV10", "program": "dft", "energy_above_hull_meV_per_atom": 79, "magnetic_order": "antiferromagnetic"}, "notes_on_the_results": {"notes": ["The calculation in r²SCAN+U+rVV10 (U = 1 eV on Cr) gave no ordering temperature. The couplings were to be fitted to the energies of collinear orders. 16 runs were made, in cells of up to 18 atoms, of which 11 are left out, for moments that changed their sizes or directions. The k-meshes have 36 to 84 points. That leaves too few to fix the couplings, so there are no values. Spins that turn over or change size with their order don't follow a Heisenberg model.", "The remaining notes are on the crystal's structure and ground state.", "The crystal has moments on Ag, which has no U, and in our tests on such compounds the gap in r²SCAN+U+rVV10 was typically a third of HSE06's."]}, "run_times": {"this_calculation": ["r²SCAN+U+rVV10 single point, 14 runs (18 atoms, spin-polarised): from 9 s (40 k-points) to 52 s (36 k-points) on 16 vCPUs, summing to 6.5 min.", "r²SCAN+U+rVV10 single point, 2 runs (9 atoms, 84 k-points, spin-polarised): 35 to 45 s each on 4 vCPUs (Intel Xeon).", "Together these used 1.8 vCPU-hours."]}}